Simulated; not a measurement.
{"step": "Ni(CH2CHCH2)(Cp)* → Ni(Cp)* + CH2CHCH2*", "covered_by": "CH2CHCH2*, 6 in the cell, or 5.2 a nm²", "abbreviations": {"Cp": "cyclopentadienyl, C5H5"}, "face": "NiSi₂(111)", "about": "Part of a network of reactions for the thermal atomic layer deposition of NiSi2 on itself. The slab was cut from the crystal at rev-vdW-DF2's lattice (a = 5.437 Å), and is 10.9 Å thick, with its lowest 50% of atoms held and Si outermost. In rev-vdW-DF2 it had the lowest surface energy of 18 endings of 9 low-index faces that aren't polar, each in its smallest cell, at chemical potentials midway between those of the film's equilibria with its two neighbouring solids. In rev-vdW-DF2's tests of this slab with Cl, CO and an adatom, a finer k-mesh than the energies' moved an energy of adsorption by up to 0.02 eV (2.5%), a wider cell (where the site was the same) by 0.009 eV (1.1%), and more held layers by 0.01 eV (1.2%), where the percentages are of those energies' mean size.", "method": "Plane-wave PAW DFT in our DFT code. rev-vdW-DF2 made the structures and vibrations, from starts that learned potentials proposed, and r²SCAN+rVV10, optB88-vdW and RPBE are single points on those structures. optB88-vdW is close kin to rev-vdW-DF2, so their agreement shows little. RPBE has no dispersion, so it binds large fragments too weakly, to the slab and to each other. A star marks what is adsorbed. Energies are electronic, with no zero-point energy unless they say so. PET-MAD ran with D3 dispersion. The slab is Ni36Si72, with its lowest 54 atoms held, in a cell of 1.15 nm² by 32.5 Å, with a dipole correction. Its k-mesh is 2×2 shifted for structures and 3×3 shifted for energies, which are extrapolated from a Gaussian smearing of 0.2 eV. Each energy had a search for lower electronic states. rev-vdW-DF2's also tested for a magnet, and the other methods have spin only where it found one. In a bond or a structure the slab's atoms are marked (s) and the layer's (l), and z is from the slab's highest atom under the layer alone. Atoms count as bonded within 1.22 times the sum of their covalent radii plus 0.1 Å, and hollows of different stacking aren't told apart. Wavenumbers are with the slab held still, so by the reduced mass the stretch of a bond to one of its atoms is too low, by up to about half where that atom is much the lighter. The layer is held still too, so the stretch of a heavy atom's bond to one of its light atoms can be several times too low. The layer's copies are spectators, and whatever the equation names is added to them. Every structure has that same count, which stay whole on the slab but are arranged anew, and its energy is taken against the layer alone, as its own search arranged it, which needn't be the lowest way. What is added can squeeze the spectators into the rest of a small cell, which can cost more than on a wide face at this coverage. Only a metal atom that is added, bare or in a complex, may bond to spectators, and not if one of its ligands is their like. Any other bond to one counts as another species, and so as another step. Whether such a layer would form, or last at a process's temperature, isn't tested here. Each reactant and product is at its lowest found, in a cell of its own with the whole layer. But Ni(CH2CHCH2)(Cp)* was sought by landing the free molecule, so a lower form may lie behind a barrier. A path may pass through such a form, and the values still count from the given one.", "the_layer_alone_in_rev-vdW-DF2": {"copies_by_their_bonds": {"C to 1 Si": 4, "C to 1 Si (×3)": 2}, "it_rebuilds_the_face": "It moves atoms of the slab by up to about 0.9 Å."}, "search": "The learned potential PET-MAD began 64 scans, tried tops in 192 further arrangements of the spectators, and refined the lowest. DFT tried 1 of its lowest paths, and a lower one may exist. Moves between sites, of the spectators too, are taken to be faster than the step.", "known_errors": ["Against 15 barriers of small molecules on Ru, Rh, Ir and NiAl, derived from measurements (three are those of functionals that match molecular beams, one of them RPBE), the mean absolute error was 0.41 eV (46% of the mean size) in rev-vdW-DF2, 0.50 (55%) in r²SCAN+rVV10, 0.35 (39%) in optB88-vdW and 0.16 (18%) in RPBE. On average rev-vdW-DF2 put the 7 from the gas 0.56 eV (77%) too low, the 5 splittings on the surface 0.29 eV (31%) too low and the 3 recombinations 0.28 eV (22%) too high. In rev-vdW-DF2, 29 differences between them of over 0.2 eV (0.87 on average) were 58% off, and 86% had the right sign. So rev-vdW-DF2 missed our pass mark (0.2 eV and 25%, with differences under 50% off and 85% right in sign). RPBE met it. Trends between faces are barely tested. No measured case had a halogen, a precursor or a large ligand, or was on Mo or a silicide.", "In all 26 whole reactions that were checked against tabulated enthalpies (of metal halides, carbonyls and RuO₄), all four methods put the way from the gaseous precursor to the film too far uphill, by a mean 1.6 to 1.9 eV a molecule (47% to 57% of the mean size). Their spread doesn't show this error, and how it's shared among the steps is unknown.", "That check is of clean faces. Among spectators only two values were checked, water's binding among O on Ru and CO's barrier to burning among O on Rh (with 0.44 of a layer, against the measured 0.5), and the mean absolute error was 0.18 eV (20% of the mean size) in rev-vdW-DF2, 0.33 (37%) in r²SCAN+rVV10, 0.18 (21%) in optB88-vdW and 0.27 (30%) in RPBE. These are too few for a pass.", "A lower arrangement may exist. A fragment that is no step's reactant has seldom had such a start.", "Of 161 random states and tops on covered faces, a search twice as long from another seed found one lower by over 0.1 eV for 29 (18%), by 1.12 eV at most, and only a higher one for 25. It found one for 1 of the 2 that had none.", "In 14 random cases with no spin in the narrower cells, VASP's r²SCAN+rVV10 gave the saddles' heights over their two ends within 0.008 eV of this program's on average (1.0% of their mean size), and 0.04 eV at worst."], "outcome": "On the lowest proposed path DFT couldn't converge this step's saddle, so the barrier is only an estimate, which may be too high or too low. The top is no stationary point: DFT relaxed it with its reacting coordinates held where PET-MAD's path was highest, and with springs on any other bond within the adsorbate that was about to part. Its distances from the slab were held too, as a first relaxation slid away from that point or was otherwise unsound. ", "top_above_the_reactants_eV": {"clean": {"rev-vdW-DF2": 0.31, "r²SCAN+rVV10": 0.43, "optB88-vdW": 0.25, "RPBE": 0.27}}, "top_above_the_free_molecule_eV": {"clean": {"rev-vdW-DF2": -1.41, "r²SCAN+rVV10": -1.51, "optB88-vdW": -1.59, "RPBE": -0.18}}, "in_rev-vdW-DF2": {"apart": {"Ni(CH2CHCH2)(Cp)*": "it lies clear of the slab"}, "at_the_top": {"bonds_to_the_slab_Å": {"Ni1–Si(s)": [2.64], "C2–Si(s)": [1.91], "C5–Si(s)": [2.22], "C5–Ni(s)": [2.29]}, "own_bonds_Å": {"Ni1–C5": 2.13, "C2–C5": 1.5, "Ni1–C7": 1.88, "C5–C7": 1.45, "Ni1–C10": 2.11, "Ni1–C12": 1.99, "C10–C12": 1.44, "Ni1–C14": 2.31, "C12–C14": 1.44, "C14–C16": 1.41, "C10–C18": 1.43, "C16–C18": 1.42}, "bader_charge_e": -0.79, "bader_charges_e": {"Ni1": 0.45, "C2": -0.6, "C5": -0.3, "C7": -0.17, "C10": -0.15, "C12": -0.14, "C14": -0.09, "C16": -0.07, "C18": -0.08}, "work_function_eV": {"the_layer_alone": 3.99, "with_it": 4.1}, "wavenumbers_cm-1": "121i 68 74 89 93 98 137 150 151 193 218 323 364 452 529 550 573 578 606 712 733 758 778 786 809 814 848 870 909 952 961 991 992 1002 1037 1052 1076 1108 1114 1244 1245 1313 1320 1382 1404 1421 1440 2645 2913 2982 3057 3121 3128 3128 3139 3145 3167", "to_the_nearest_spectators_Å": ["H3–H(l) 1.88", "H13–H(l) 2.16", "H19–H(l) 2.22"]}}, "notes": ["Ni(CH2CHCH2)(Cp)* is bound differently on the clean face (Ni to 1 Si; C to 1 Si), so the two faces' values are of unlike states.", "In RPBE the reactant lies above the free molecule at this structure, so barriers and rates from that state mean little there."], "doubts": ["Some of these results are doubtful; see the notes after them."], "notes_on_the_results": {"doubts": ["Ni(CH2CHCH2)(Cp)*, with the layer, moves an atom of the slab by about 1.09 Å, so it doesn't simply lie on the face as that was cut."]}, "run_times": ["a search for a fragment's layers with the learned potential PET-MAD (196 atoms): 9,263 s on 16 vCPUs (AMD EPYC).", "anneals by molecular dynamics, and relaxations with a learned potential, and not DFT (156 atoms): 119 s on one shared H100.", "relaxations with a learned potential, and not DFT (156 atoms): 1 s on one shared H100.", "rev-vdW-DF2 relaxation of a slab in our DFT code, 5 runs (156 atoms): 159 to 1,472 s each on 16 vCPUs (AMD EPYC, Intel Xeon).", "rev-vdW-DF2 single point on a slab in our DFT code, with a search for lower electronic states, 4 runs (156 to 175 atoms): 42 to 1,092 s each on 16 vCPUs (AMD EPYC, Intel Xeon).", "a search for a fragment's poses with the learned potential PET-MAD (127 atoms): 819 s on 16 vCPUs (AMD EPYC).", "a search for a step's saddles with the learned potential PET-MAD, 2 runs (127 to 175 atoms): 3,008 to 8,162 s each on 16 vCPUs (AMD EPYC).", "a search for a fragment's poses among spectators with the learned potential PET-MAD (175 atoms): 4,432 s on 16 vCPUs (Intel Xeon).", "rev-vdW-DF2 search for a saddle and its ends in our DFT code, with the learned potential PET-MAD choosing the steps (175 atoms): 7,455 s on 16 vCPUs (AMD EPYC).", "r²SCAN+rVV10 single point on a slab in our DFT code, with a search for lower electronic states, 2 runs (156 to 175 atoms): 789 to 860 s each on 16 vCPUs (Intel Xeon).", "optB88-vdW single point on a slab in our DFT code, with a search for lower electronic states, 2 runs (156 to 175 atoms): 112 to 135 s each on 16 vCPUs (Intel Xeon).", "RPBE single point on a slab in our DFT code, with a search for lower electronic states, 2 runs (156 to 175 atoms): 71 to 93 s each on 16 vCPUs (AMD EPYC, Intel Xeon).", "rev-vdW-DF2 relaxation of a held top in our DFT code, with the learned potential PET-MAD choosing the steps (175 atoms): 159 s on 16 vCPUs (AMD EPYC).", "rev-vdW-DF2 force constants of an adsorbate by finite differences in our DFT code, 4 runs (175 atoms): 730 to 2,511 s each on 16 vCPUs (AMD EPYC, Intel Xeon)."]}